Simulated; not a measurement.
{"material": "amorphous Si₀.₉Al₀.₁O₀.₄₃N₁.₀₁ on 4H-SiC", "family": "amorphous insulators on GaN and silicon carbide", "design": {"channel": "4H-SiC", "host": "Si", "guest": "Al", "share": 0.1, "nitrogen": 0.7}, "what": "one cell of amorphous Si₀.₉Al₀.₁O₀.₄₃N₁.₀₁", "formula": "Al5N53O22Si47", "method": "Quenched from the melt with the learned potential PET-MAD, which also gave the vibrations, and relaxed with its cell in r²SCAN (our DFT code). The gap with vibrations is from one snapshot, so its difference from the gap at rest is noisy. A gap is at Γ. It passes over one filled level for every 20 anions, and up to as many empty ones that are spread over fewer than ten atoms. The optical permittivity is from r²SCAN in VASP.", "check_against_measurements": {"summary": "Barriers for holes were compared with 18 photoemission values from three groups, mostly of simple oxides on GaN. A change of insulator within one group's values was 0.63 eV off, against 1.03 eV for predicting no change, but among the metal oxides alone it was hardly better than predicting no change. Barriers for electrons failed the same check (1.6 eV off, no better than no change), and oxynitrides, the interface's own dipole and the other properties are unchecked.", "properties": {"barrier for holes": {"bar": "missed, with an error in a change of 0.63 eV, where 0.5 was allowed and predicting no change gives 1.03", "least_change_taken_as_resolved": "0.65 eV"}}, "failed": {"barrier for electrons": "an error in a change of 1.63 eV, against a bar of 0.50 and 1.60 for predicting no change"}}, "known_limit": "Against 12 measured cases on GaN and SiC, ten of this method's conduction edges were within about 0.8 eV, as often high as low. MgO's was about 3 eV too low, and that of an oxide of Al and Ti 1.5 eV too high. So a change in the barrier for electrons between insulators was no better than predicting none.", "caveats": ["By our own rule, a cell is partly crystallised if its cations' strongest Bragg peak is over half a perfect crystal's. Glassy ones have 0.15 to 0.4 of it, and some lie between.", "The hybrid's gaps of these glasses can miss those of real films by about 2 eV either way. Silica's is 9.9 eV against a measured 8.9 (Afanas'ev and Stesmans, 2000), and MgO's barriers on GaN are 2.3 eV for holes and 0.1 for electrons, against a measured 1.2 and 2.8 (Supardan and colleagues, 2019)."], "quench_ps": 13.8, "partly_crystallised": false, "density_g_cm3": 2.68, "optical_permittivity_zz": 3.328, "gap_ev": {"r2scan": 3.641, "hse06": 4.537, "dielectric_dependent_pbe0": 5.734, "dielectric_dependent_pbe0_with_vibrations": 5.633}, "cations": {"Al": {"anions_around": 3.8, "median_bond_angstrom": 1.836}, "Si": {"anions_around": 3.979, "median_bond_angstrom": 1.719}}, "largest_force_left_ev_angstrom": 0.013, "structure_from_learned_potential": {"lattice_angstrom": [[11.658, 0.0, 0.0], [0.0, 11.658, 0.0], [0.0, 0.0, 11.658]], "sites_fractional": [["Si", 0.9249, 0.3133, 0.5438], ["Si", 0.1868, 0.2309, 0.8065], ["Si", 0.0438, 0.0983, 0.0998], ["N", 0.9241, 0.579, 0.2677], ["N", 0.9282, 0.2265, 0.4253], ["N", 0.7407, 0.9892, 0.1937], ["Al", 0.0316, 0.3264, 0.0907], ["N", 0.0545, 0.4448, 0.9931], ["N", 0.1523, 0.0245, 0.1662], ["N", 0.0386, 0.3808, 0.2436], ["Si", 0.3314, 0.3418, 0.6244], ["Si", 0.461, 0.3866, 0.4226], ["N", 0.933, 0.0172, 0.0426], ["N", 0.4398, 0.982, 0.7898], ["Si", 0.4319, 0.1842, 0.246], ["Si", 0.265, 0.5399, 0.4597], ["Si", 0.6962, 0.982, 0.637], ["O", 0.5631, 0.3304, 0.9286], ["Si", 0.3706, 0.6996, 0.6532], ["N", 0.5656, 0.4629, 0.4958], ["Si", 0.5781, 0.586, 0.5951], ["Si", 0.085, 0.9325, 0.5158], ["N", 0.3492, 0.0405, 0.5685], ["Si", 0.3774, 0.5611, 0.2459], ["N", 0.7781, 0.5497, 0.4341], ["N", 0.701, 0.5256, 0.6512], ["N", 0.7044, 0.1523, 0.0561], ["O", 0.2789, 0.6943, 0.7536], ["Si", 0.712, 0.4558, 0.5247], ["N", 0.6671, 0.7157, 0.0633], ["N", 0.8934, 0.4342, 0.786], ["Si", 0.0146, 0.7081, 0.6775], ["N", 0.3266, 0.6899, 0.2968], ["Si", 0.8907, 0.1147, 0.5247], ["N", 0.3056, 0.0571, 0.9978], ["Si", 0.3721, 0.6043, 0.9869], ["O", 0.1424, 0.5501, 0.386], ["N", 0.502, 0.7846, 0.1667], ["N", 0.0852, 0.8407, 0.0332], ["N", 0.3126, 0.6672, 0.5199], ["N", 0.9497, 0.99, 0.4736], ["Si", 0.1726, 0.7416, 0.0926], ["Si", 0.3109, 0.0025, 0.8613], ["O", 0.4026, 0.2985, 0.5117], ["O", 0.7564, 0.0792, 0.5541], ["Si", 0.5479, 0.8018, 0.028], ["Si", 0.0265, 0.4181, 0.8538], ["Si", 0.4442, 0.9593, 0.6457], ["N", 0.9228, 0.2054, 0.6411], ["Al", 0.1704, 0.5292, 0.0455], ["Al", 0.7215, 0.6969, 0.4314], ["Si", 0.8968, 0.266, 0.777], ["N", 0.701, 0.6155, 0.8563], ["N", 0.2055, 0.8915, 0.441], ["O", 0.8877, 0.6591, 0.7185], ["O", 0.1275, 0.475, 0.773], ["N", 0.7894, 0.8669, 0.6329], ["O", 0.1253, 0.1856, 0.3219], ["Si", 0.327, 0.9904, 0.4272], ["O", 0.5207, 0.0943, 0.1893], ["O", 0.6012, 0.6963, 0.5143], ["Si", 0.8261, 0.0922, 0.1189], ["Si", 0.7736, 0.6855, 0.9702], ["O", 0.0825, 0.6108, 0.6081], ["N", 0.784, 0.2308, 0.8503], ["N", 0.3161, 0.2246, 0.1632], ["Si", 0.8101, 0.5038, 0.3046], ["Si", 0.1179, 0.4805, 0.6345], ["N", 0.4402, 0.507, 0.9004], ["Si", 0.8005, 0.5488, 0.7561], ["Si", 0.8849, 0.8694, 0.5264], ["N", 0.5719, 0.9439, 0.0026], ["N", 0.2268, 0.6589, 0.9676], ["N", 0.5325, 0.5501, 0.2224], ["O", 0.6922, 0.7245, 0.284], ["Si", 0.624, 0.0397, 0.1125], ["N", 0.403, 0.8769, 0.3693], ["Si", 0.2178, 0.941, 0.0477], ["N", 0.5113, 0.3117, 0.2982], ["Si", 0.3046, 0.7747, 0.4212], ["Si", 0.5388, 0.6091, 0.8455], ["N", 0.2281, 0.2495, 0.6615], ["Si", 0.0013, 0.2459, 0.3018], ["Si", 0.0614, 0.5226, 0.2769], ["O", 0.7885, 0.3462, 0.5361], ["O", 0.425, 0.3584, 0.7282], ["Si", 0.566, 0.0028, 0.8641], ["N", 0.8468, 0.8103, 0.9286], ["Si", 0.2023, 0.755, 0.8525], ["Al", 0.7909, 0.8591, 0.7917], ["O", 0.1242, 0.0486, 0.5812], ["Si", 0.6004, 0.6796, 0.1878], ["N", 0.2182, 0.0848, 0.7857], ["Si", 0.942, 0.6593, 0.1472], ["O", 0.0744, 0.7506, 0.7955], ["N", 0.0939, 0.6265, 0.1574], ["N", 0.903, 0.7976, 0.1611], ["O", 0.5677, 0.9763, 0.5854], ["Si", 0.2251, 0.1302, 0.2428], ["O", 0.0204, 0.4097, 0.5619], ["N", 0.0431, 0.2737, 0.8251], ["Si", 0.9411, 0.8692, 0.0344], ["N", 0.3574, 0.4751, 0.3654], ["N", 0.939, 0.1854, 0.1754], ["O", 0.8713, 0.6068, 0.0367], ["N", 0.7337, 0.4149, 0.2295], ["Si", 0.6658, 0.2222, 0.9247], ["N", 0.0116, 0.816, 0.5775], ["N", 0.3231, 0.5343, 0.1121], ["N", 0.3012, 0.2867, 0.9077], ["Al", 0.7911, 0.8515, 0.2539], ["N", 0.3383, 0.1033, 0.3345], ["N", 0.1207, 0.2077, 0.0408], ["Si", 0.4344, 0.3603, 0.8702], ["O", 0.5626, 0.1379, 0.8813], ["Si", 0.5947, 0.4186, 0.2424], ["N", 0.2775, 0.8353, 0.1349], ["N", 0.4905, 0.6249, 0.702], ["Si", 0.2695, 0.1987, 0.0254], ["O", 0.4065, 0.8286, 0.6231], ["N", 0.2526, 0.8786, 0.9021], ["Si", 0.3799, 0.8134, 0.2349], ["Si", 0.236, 0.1034, 0.6411], ["N", 0.4735, 0.7102, 0.9387], ["O", 0.819, 0.8142, 0.4117], ["N", 0.6814, 0.9684, 0.7842], ["N", 0.2514, 0.4584, 0.5795]]}, "structure_after_r2scan": {"lattice_angstrom": [[11.475, -0.136, -0.195], [-0.136, 11.773, -0.075], [-0.195, -0.075, 11.699]], "sites_fractional": [["Si", 0.9218, 0.3119, 0.5408], ["Si", 0.188, 0.2297, 0.8035], ["Si", 0.0444, 0.1001, 0.0999], ["N", 0.9246, 0.5822, 0.2677], ["N", 0.9309, 0.2237, 0.4241], ["N", 0.742, 0.9885, 0.1948], ["Al", 0.0306, 0.3262, 0.0894], ["N", 0.0533, 0.4432, 0.9928], ["N", 0.1531, 0.0272, 0.1665], ["N", 0.0366, 0.383, 0.2426], ["Si", 0.3305, 0.3432, 0.6231], ["Si", 0.4555, 0.3863, 0.4205], ["N", 0.9306, 0.0157, 0.0437], ["N", 0.4367, 0.9792, 0.7914], ["Si", 0.4363, 0.1829, 0.2492], ["Si", 0.2644, 0.5388, 0.4593], ["Si", 0.6975, 0.9821, 0.6411], ["O", 0.5659, 0.329, 0.9308], ["Si", 0.3703, 0.7005, 0.6527], ["N", 0.5622, 0.4643, 0.4933], ["Si", 0.5769, 0.5845, 0.5946], ["Si", 0.0857, 0.9298, 0.512], ["N", 0.351, 0.0417, 0.5692], ["Si", 0.3766, 0.561, 0.2457], ["N", 0.7789, 0.5499, 0.4344], ["N", 0.7001, 0.5215, 0.6501], ["N", 0.7051, 0.1499, 0.0573], ["O", 0.2804, 0.6965, 0.7533], ["Si", 0.711, 0.4562, 0.5223], ["N", 0.6664, 0.714, 0.0619], ["N", 0.8934, 0.4323, 0.784], ["Si", 0.0137, 0.7081, 0.6745], ["N", 0.3304, 0.6899, 0.2962], ["Si", 0.8911, 0.1131, 0.5219], ["N", 0.3025, 0.0598, 0.9978], ["Si", 0.3712, 0.6024, 0.9844], ["O", 0.1396, 0.5539, 0.3871], ["N", 0.5048, 0.7821, 0.1665], ["N", 0.0849, 0.8422, 0.0355], ["N", 0.313, 0.6671, 0.5178], ["N", 0.9475, 0.9882, 0.4732], ["Si", 0.1738, 0.7443, 0.0925], ["Si", 0.3079, 0.0028, 0.8623], ["O", 0.3963, 0.3007, 0.5092], ["O", 0.7562, 0.0727, 0.5519], ["Si", 0.547, 0.8009, 0.0281], ["Si", 0.0298, 0.4171, 0.852], ["Si", 0.4425, 0.9593, 0.6481], ["N", 0.9178, 0.2075, 0.6382], ["Al", 0.1674, 0.534, 0.0463], ["Al", 0.7198, 0.6935, 0.4305], ["Si", 0.8946, 0.2658, 0.775], ["N", 0.7002, 0.6115, 0.8554], ["N", 0.2063, 0.8893, 0.4387], ["O", 0.8868, 0.6561, 0.7148], ["O", 0.1311, 0.4764, 0.7738], ["N", 0.793, 0.8711, 0.6399], ["O", 0.1309, 0.192, 0.3224], ["Si", 0.33, 0.99, 0.427], ["O", 0.5226, 0.0937, 0.1914], ["O", 0.6025, 0.6939, 0.5159], ["Si", 0.827, 0.0898, 0.1203], ["Si", 0.7722, 0.684, 0.9701], ["O", 0.0829, 0.6116, 0.6094], ["N", 0.7847, 0.2304, 0.8525], ["N", 0.3195, 0.2235, 0.1652], ["Si", 0.8093, 0.507, 0.3048], ["Si", 0.1186, 0.4834, 0.6355], ["N", 0.4402, 0.5051, 0.901], ["Si", 0.8013, 0.5466, 0.7563], ["Si", 0.8824, 0.8713, 0.5307], ["N", 0.5702, 0.9426, 0.0034], ["N", 0.2251, 0.6609, 0.967], ["N", 0.5317, 0.5491, 0.2235], ["O", 0.6976, 0.7175, 0.2817], ["Si", 0.6231, 0.0391, 0.1142], ["N", 0.4062, 0.8776, 0.3717], ["Si", 0.2185, 0.9431, 0.0498], ["N", 0.5108, 0.3124, 0.3016], ["Si", 0.3064, 0.7739, 0.4203], ["Si", 0.5379, 0.6076, 0.8447], ["N", 0.2282, 0.2486, 0.6601], ["Si", 0.0038, 0.2483, 0.3021], ["Si", 0.0602, 0.5245, 0.2747], ["O", 0.7848, 0.3458, 0.5248], ["O", 0.4275, 0.358, 0.7289], ["Si", 0.5663, 0.0017, 0.8659], ["N", 0.845, 0.8078, 0.931], ["Si", 0.2048, 0.7546, 0.852], ["Al", 0.7921, 0.8618, 0.7965], ["O", 0.1259, 0.048, 0.575], ["Si", 0.6014, 0.6759, 0.1842], ["N", 0.2182, 0.0848, 0.7823], ["Si", 0.9419, 0.6637, 0.1507], ["O", 0.074, 0.7514, 0.7944], ["N", 0.0951, 0.6298, 0.1576], ["N", 0.9042, 0.8004, 0.1654], ["O", 0.5665, 0.9747, 0.5886], ["Si", 0.2275, 0.1329, 0.2449], ["O", 0.0179, 0.4108, 0.5619], ["N", 0.0449, 0.2746, 0.8218], ["Si", 0.9398, 0.8696, 0.0384], ["N", 0.3525, 0.4751, 0.3626], ["N", 0.9409, 0.1841, 0.1759], ["O", 0.8715, 0.6088, 0.0382], ["N", 0.7328, 0.4168, 0.2258], ["Si", 0.6669, 0.2216, 0.9272], ["N", 0.0119, 0.8156, 0.5762], ["N", 0.322, 0.5362, 0.1093], ["N", 0.303, 0.2843, 0.9074], ["Al", 0.7918, 0.8519, 0.2569], ["N", 0.3429, 0.102, 0.3357], ["N", 0.119, 0.2094, 0.0405], ["Si", 0.4354, 0.3594, 0.871], ["O", 0.5614, 0.136, 0.8817], ["Si", 0.5928, 0.4189, 0.2432], ["N", 0.2799, 0.8397, 0.1379], ["N", 0.49, 0.6248, 0.7005], ["Si", 0.2693, 0.2, 0.0262], ["O", 0.4033, 0.8294, 0.6221], ["N", 0.2517, 0.8794, 0.9045], ["Si", 0.385, 0.8127, 0.2371], ["Si", 0.2388, 0.1043, 0.6395], ["N", 0.4716, 0.7082, 0.9357], ["O", 0.8129, 0.8156, 0.416], ["N", 0.6826, 0.9691, 0.788], ["N", 0.2518, 0.4599, 0.5798]]}, "run_times": ["r²SCAN and HSE06 on the channel's crystal in our DFT code (8 atoms): 8 s on 16 vCPUs (Intel Xeon).", "melt, quench and vibrations of the glass with PET-MAD, 6 runs (127 atoms): 2,326 to 2,972 s each on 4 vCPUs (AMD EPYC).", "r²SCAN relaxation of the glass in our DFT code, 6 runs (127 atoms): 97 to 188 s each on 16 vCPUs (AMD EPYC, Intel Xeon).", "levels of the glass in our DFT code, once with HSE06 and twice with dielectric-dependent PBE0, 6 runs (127 atoms): 137 to 743 s each on 16 vCPUs (AMD EPYC, Intel Xeon).", "melt and quench of the insulator on the channel with PET-MAD, 10 runs (299 atoms): 619 to 1,753 s each on 16 vCPUs (AMD EPYC, Intel Xeon).", "r²SCAN relaxation of the stack in our DFT code, 10 runs (395 atoms): 147 to 484 s each on 16 vCPUs (Intel Xeon)."]}